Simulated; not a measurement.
{"title": "First ligand exchange, on Si(100)-(2×1), with one OH and one H on each dimer, and every OH on the same side of the row: SiMe₃(NMe₂) binds at O–H and loses NMe₂ as HNMe₂", "sort": "first ligand exchange", "process": "Steps of this sort occur in an inhibitor's adsorption for area-selective deposition. These molecules and this surface are one of many combinations that were calculated for comparison, and need not be a working process.", "equation": "O–H* + SiMe₃(NMe₂) → O–SiMe₃* + HNMe₂", "notation": "A star marks what is bound to the surface. Me is methyl and NMe₂ is dimethylamido.", "surface": "Si(100)-(2×1), with one OH and one H on each dimer, and every OH on the same side of the row", "molecules": ["SiMe₃(NMe₂), (dimethylamino)trimethylsilane (DMATMS)", "HNMe₂, dimethylamine"], "series": [{"series": "on several surfaces: SiMe₃(NMe₂) binds at X–H and loses NMe₂ as HNMe₂", "what_changes": "the surface", "here": "Si(100)-(2×1), with one OH and one H on each dimer, and every OH on the same side of the row"}, {"series": "on Si(100)-(2×1), with one OH and one H on each dimer, and every OH on the same side of the row: a precursor of Si binds at O–H and loses NMe₂ as HNMe₂", "what_changes": "the rest of the precursor", "here": "SiMe₃(NMe₂)"}], "method": {"slab": "The slab was cut from the bulk crystal, with 7 atomic layers and an H-capped back. The lowest 2 layers and their H are held. The best arrangements from annealing with the learned potential PET-MAD-S were at most 0.01 eV lower in DFT. The cell has r²SCAN+rVV10's own lattice constants. For this record DFT relaxed all but the 32 held atoms of the slab's 84 (Si₅₆H₂₄O₄), in a periodic cell of 10.87 by 10.87 Å at 90° (1.18 nm²) that is 30 Å high.", "dft": "Plane-wave PAW DFT in our DFT code, with a cutoff of 540 eV (around which the plane waves fade out), a 2×2 mesh of k-points shifted from Γ by 0.5 and 0.5 of a step, Gaussian smearing of 0.01 eV and a dipole correction. Each gas is one molecule in a box, at the same cutoff. Structures were converged on r²SCAN+rVV10's own forces, to 0.03 eV/Å unless a doubt says otherwise, by our optimiser, in which a learned potential only chooses the next point. Each energy is then a single point with a search for lower electronic states, magnetic ones included. The values in HSE06-D3(BJ), rev-vdW-DF2, RPBE and ωB97M-V are such single points on r²SCAN+rVV10's structures, and not those methods' own minima or saddles. RPBE has no dispersion term, so can put a state that dispersion binds, as it does a large adsorbed molecule, far too high.", "search": "Paths were searched with the potential PET-MAD (PET-MAD-S 1.6, learned from r²SCAN without spin), with D3(BJ) added. From 1 choice of reacting atoms it relaxed 203 poses with the bonds half made, tried to climb from 15 of them to saddles, and drove the bonds from 20 other starts, and found 27 paths, repeats included. A second learned potential made 133 further searches for saddles and relaxed 200 poses of the adsorbed gas. 5 of the lowest paths were then tried in DFT. The record gives one that runs downhill from the gas if there is one, and otherwise the lowest, preferring those without side reactions. Each saddle has a negative curvature in DFT, and was followed down on both sides. A lower path, or another reaction altogether, may exist. Any barrier between the gas and the path's start wasn't searched for in DFT.", "clusters": "A value “on a cluster” is the slab's in ωB97M-V, plus the named method's less ωB97M-V's on C5H19NOSi2, which is cut from each structure around the reacting atoms, with H on its 3 cut bonds. A gas is its own cluster. Those runs are our DFT code's, all-electron and scalar-relativistic, with the functionals in x2c-TZVPPall with added diffuse functions, and with no counterpoise correction. CCSD(T) is on restricted Hartree–Fock orbitals, with a frozen core and frozen natural orbitals, in x2c-TZVPPall, and MP2 adds the step to x2c-QZVPPall with diffuse functions, without extrapolating. Whatever the cluster leaves out, such as most of a molecule's binding by dispersion, stays the hybrid's. As a test of the cut, the change from r²SCAN+rVV10 to ωB97M-V in the barrier differs by 0.00 eV between cluster and slab, or 1% of that value.", "zero_point_terms": "They are harmonic, from the vibrations of 10 atoms at and around the reacting bonds, with all the others held. Each is for r²SCAN+rVV10's own states, and needn't suit a method whose value is between others. None is given for a value whose free molecule isn't wholly among those atoms.", "warnings": "The optimiser's points go through the program's interface for dynamics, which can warn of a trajectory's energy whenever the search jumps to an unrelated structure. A real change of electronic state at a given structure shows against its single point, and is then listed as a doubt."}, "known_errors": ["This sort of step missed our check against measurements. Against 4 measured apparent activation energies, of silanes with silica's OH and of water with Al–CH₃, with zero-point terms added, r²SCAN+rVV10 was off by 0.27 eV on average (31% of their mean size), and too low in 2. On the same structures the error was 0.26 eV (30%) in HSE06-D3(BJ), 0.28 eV (33%) in rev-vdW-DF2, 0.48 eV (56%) in RPBE. Of 5 differences over 0.3 eV between those cases, r²SCAN+rVV10 had the right sign in 3, and was off by 0.45 eV (55%) on average. One reference was measured in supercritical CO₂, and one is our slope through two measured rates. No barrier of a metal precursor, or on a nitride, was checked. As a rough test of energies, one molecule's ligand exchanges in r²SCAN+rVV10 released this share of a whole cycle's measured heat, which includes the film's condensation: 72% for Al₂O₃.", "In 97 random steps of this kind, searched with one potential, a second search with twice the tries found a path more than 0.1 eV lower, or one with no barrier, in 16, where barriers averaged 0.9 eV. Three slower ones hadn't ended, and neither search can find a mechanism that wasn't among its routes.", "On our structures, mostly of non-metals, VASP's single points repeated 133 of r²SCAN+rVV10's barriers to 0.008 eV on average (1% of their mean size), and 159 reaction energies to 0.012 eV (1%). A finer k-mesh moved such values by under 0.01 eV on average (under 1%), and by 0.17 eV at most.", "Energies are electronic ones, extrapolated to no smearing, with no zero-point, thermal or entropy terms and no spin–orbit coupling. They hold for this slab and coverage, and the slab's size wasn't varied for this case."], "reacting_bonds": {"site_and_mechanism": "at an OH bonded to one Si, with that group's own hydrogen", "bonds_to_form": ["H84–N99", "Si85–O83"], "bonds_to_break": ["O83–H84"], "bonds_free_to_break_or_stay": ["Si85–N99"]}, "outcome": "One saddle was found on the path.", "values": [{"quantity": "barrier", "definition": "The energy of the saddle less that of the adsorbed complex. The path itself starts 0.04 eV above the latter, and no barrier between those two was calculated.", "eV": {"r²SCAN+rVV10": 0.54, "CCSD(T) on a cluster": 0.52, "HSE06-D3(BJ)": 0.6, "rev-vdW-DF2": 0.55, "RPBE": 0.87, "ωB97M-V": 0.49}, "agreement": "The slab's 4 methods with dispersion span 0.11 eV, or 20% of r²SCAN+rVV10's value.", "zero_point_term_to_add_eV": {"r²SCAN+rVV10": 0.04}}, {"quantity": "saddle's energy from the gas", "definition": "The energy of the saddle less that of the reactants apart. It's negative where the saddle lies below the gas's level.", "eV": {"r²SCAN+rVV10": -0.28, "CCSD(T) on a cluster": -0.27, "HSE06-D3(BJ)": -0.25, "rev-vdW-DF2": -0.26, "RPBE": 0.92, "ωB97M-V": -0.29}, "agreement": "The slab's 4 methods with dispersion agree on the sign, and span 0.04 eV, or 14% of r²SCAN+rVV10's value. RPBE, without dispersion, has the opposite sign to r²SCAN+rVV10."}, {"quantity": "reverse barrier", "definition": "The energy of the saddle less that of the path's end.", "eV": {"r²SCAN+rVV10": 0.99, "CCSD(T) on a cluster": 1.06, "HSE06-D3(BJ)": 1.11, "rev-vdW-DF2": 0.95, "RPBE": 1.34, "ωB97M-V": 1.03}, "agreement": "The slab's 4 methods with dispersion span 0.16 eV, or 16% of r²SCAN+rVV10's value.", "zero_point_term_to_add_eV": {"r²SCAN+rVV10": -0.01}}, {"quantity": "largest rise", "definition": "Each method's own largest rise from one state to a later one, between the reactants and the products, among the states that it calculated. In r²SCAN+rVV10 it's from the adsorbed complex to the saddle.", "eV": {"r²SCAN+rVV10": 0.54, "CCSD(T) on a cluster": 0.52, "HSE06-D3(BJ)": 0.6, "rev-vdW-DF2": 0.55, "RPBE": 0.92, "ωB97M-V": 0.49}, "agreement": "The slab's 4 methods with dispersion span 0.11 eV, or 20% of r²SCAN+rVV10's value.", "zero_point_term_to_add_eV": {"r²SCAN+rVV10": 0.04}}, {"quantity": "adsorption energy", "definition": "The energy of the adsorbed complex less that of the reactants apart. It's negative where the gas binds, before it reacts. Only places near the reacting sites were searched.", "eV": {"r²SCAN+rVV10": -0.82, "CCSD(T) on a cluster": -0.79, "HSE06-D3(BJ)": -0.85, "rev-vdW-DF2": -0.81, "RPBE": 0.05, "ωB97M-V": -0.79}, "agreement": "The slab's 4 methods with dispersion agree on the sign, and span 0.06 eV, or 7% of r²SCAN+rVV10's value. RPBE, without dispersion, has the opposite sign to r²SCAN+rVV10."}, {"quantity": "reaction energy", "definition": "The energy of the products apart less that of the reactants apart. It's negative where the step releases energy. The surface after was relaxed from this path's end, and may not be in its lowest form.", "eV": {"r²SCAN+rVV10": -0.95, "CCSD(T) on a cluster": -1.0, "HSE06-D3(BJ)": -1.04, "rev-vdW-DF2": -0.91, "RPBE": -0.58, "ωB97M-V": -0.99}, "agreement": "The slab's 4 methods with dispersion agree on the sign, and span 0.13 eV, or 14% of r²SCAN+rVV10's value. RPBE, without dispersion, has the same sign as r²SCAN+rVV10."}, {"quantity": "reaction energy before anything leaves", "definition": "The energy of the path's end less that of the reactants apart.", "eV": {"r²SCAN+rVV10": -1.27, "CCSD(T) on a cluster": -1.34, "HSE06-D3(BJ)": -1.36, "rev-vdW-DF2": -1.21, "RPBE": -0.42, "ωB97M-V": -1.32}, "agreement": "The slab's 4 methods with dispersion agree on the sign, and span 0.15 eV, or 12% of r²SCAN+rVV10's value. RPBE, without dispersion, has the same sign as r²SCAN+rVV10."}, {"quantity": "desorption energy of what leaves", "definition": "The energy of the products apart less that of the path's end. It includes the surface's relaxation afterwards, and no barrier to it was searched for.", "eV": {"r²SCAN+rVV10": 0.32, "CCSD(T) on a cluster": 0.34, "HSE06-D3(BJ)": 0.33, "rev-vdW-DF2": 0.3, "RPBE": -0.16, "ωB97M-V": 0.34}, "agreement": "The slab's 4 methods with dispersion agree on the sign, and span 0.04 eV, or 13% of r²SCAN+rVV10's value. RPBE, without dispersion, has the opposite sign to r²SCAN+rVV10."}], "notes": ["Where two minima follow each other on the path, the saddle between them wasn't located. They can differ in conformation or in bonding.", "A separate search over sites and conformers found no product of this equation alone that lies more than 0.05 eV below this path's.", "No rate is given, since the barrier or the vibrations that were calculated don't support one."], "states": {"about": "All of these are r²SCAN+rVV10's, unless a key names another method. An atom's number is its place in the cell, and a bonded neighbour is any atom within about 1.3 times the sum of the covalent radii, which at a saddle can be a mere contact. Energies count from the surface before the step, with any arriving gas far away. An imaginary wavenumber is from DFT's curvature along a direction that the optimiser's model gave, so its size is a lower limit. Stiff vibrations are the harmonic ones above 1300 cm⁻¹, of the atoms around the reacting bonds alone. Bader's charges are left out where their basins were doubtful, and on a slab with covalent bonds between like atoms, where their signs can mislead. Löwdin's are on another scale, and are too positive by the electrons that their orbitals miss, as their mean shows. A slab's gap and edges are those of the whole thin slab at its k-points, surface states and underside included, so they aren't the material's own. Those points omit Γ, so they can overstate even the slab's gap, and serve only to compare states. Where a molecule has no bound empty level, its LUMO is a state of its box. The dipole is the whole cell's, and is positive where its positive end is on top.", "in_order": [{"state": "the surface before the step", "is": "a minimum", "lengths_Å": {"O83–H84": 0.96}, "stiff_vibrations_per_cm": [3817], "bonded_neighbours_Å": {"O83": "H84 0.96, Si56 1.67", "H84": "O83 0.96"}, "loewdin_charges_e": {"O83": -0.75, "H84": 0.43, "mean of all atoms": 0.04}, "gap_eV": {"r²SCAN+rVV10": 1.54, "HSE06-D3(BJ)": 1.99}, "band_edges_from_the_vacuum_eV": {"r²SCAN+rVV10": {"highest_filled": -4.92, "lowest_empty": -3.38}, "HSE06-D3(BJ)": {"highest_filled": -5.22, "lowest_empty": -3.23}}, "dipole_e_Å": 0.22}, {"state": "the arriving gas", "is": "a molecule of SiC₅H₁₅N", "lengths_Å": {"Si85–N99": 1.73}, "bonded_neighbours_Å": {"Si85": "N99 1.73, C90 1.87, C86 1.87, C94 1.88", "N99": "C100 1.45, C98 1.45, Si85 1.73"}, "loewdin_charges_e": {"Si85": 1.33, "N99": -0.48, "mean of all atoms": 0.03}, "homo_lumo_gap_eV": {"r²SCAN+rVV10": 4.76, "HSE06-D3(BJ)": 5.13}}, {"state": "the adsorbed complex", "is": "a minimum off the path, the lowest that was found with the gas whole, which may lie at another site", "energy_eV": -0.82, "lengths_Å": {"Si85–N99": 1.77, "N99–H84": 1.6, "Si85–H84": 2.6}, "stiff_vibrations_per_cm": [2541], "bonded_neighbours_Å": {"H84": "O83 1.03", "Si85": "N99 1.77, C86 1.86, C90 1.86, C94 1.87", "N99": "C100 1.46, C98 1.47, Si85 1.77"}, "loewdin_charges_e": {"H84": 0.36, "Si85": 1.31, "N99": -0.44, "mean of all atoms": 0.04}, "gap_eV": {"r²SCAN+rVV10": 1.54, "HSE06-D3(BJ)": 1.99}, "dipole_e_Å": 0.55}, {"state": "the path's start", "is": "a minimum", "energy_eV": -0.78, "lengths_Å": {"H84–N99": 1.59, "Si85–O83": 3.51, "O83–H84": 1.03, "Si85–N99": 1.77}}, {"state": "the saddle", "is": "a saddle", "energy_eV": -0.28, "lengths_Å": {"H84–N99": 1.03, "Si85–O83": 2.25, "O83–H84": 1.76, "Si85–N99": 1.92}, "angles_deg": {"O83–H84–N99": 121, "Si85–N99–H84": 98, "H84–O83–Si85": 69, "N99–Si85–O83": 72}, "imaginary_wavenumber_per_cm": 109, "stiff_vibrations_per_cm": [1492, 3191], "bonded_neighbours_Å": {"O83": "Si56 1.61, Si85 2.25", "H84": "N99 1.03", "Si85": "C90 1.86, C86 1.87, C94 1.91, N99 1.92, O83 2.25", "N99": "H84 1.03, C98 1.48, C100 1.48, Si85 1.92"}, "loewdin_charges_e": {"O83": -0.86, "H84": 0.35, "Si85": 1.3, "N99": -0.3, "mean of all atoms": 0.04}, "gap_eV": {"r²SCAN+rVV10": 1.5, "HSE06-D3(BJ)": 1.94}, "dipole_e_Å": 0.67}, {"state": "intermediate 1", "is": "a minimum", "energy_eV": -0.4, "lengths_Å": {"H84–N99": 1.02, "Si85–O83": 1.81, "O83–H84": 2.02, "Si85–N99": 2.04}}, {"state": "the path's end", "is": "a minimum", "energy_eV": -1.27, "lengths_Å": {"H84–N99": 1.01, "Si85–O83": 1.66, "O83–H84": 5.61, "Si85–N99": 5.09}, "stiff_vibrations_per_cm": [1470, 3490], "bonded_neighbours_Å": {"O83": "Si56 1.64, Si85 1.66", "H84": "N99 1.01", "Si85": "O83 1.66, C94 1.86, C90 1.86, C86 1.86", "N99": "H84 1.01, C100 1.45, C98 1.45"}, "loewdin_charges_e": {"O83": -0.8, "H84": 0.28, "Si85": 1.42, "N99": -0.39, "mean of all atoms": 0.04}, "gap_eV": {"r²SCAN+rVV10": 1.54, "HSE06-D3(BJ)": 1.98}, "dipole_e_Å": 0.29}, {"state": "the surface after the step", "is": "a minimum", "lengths_Å": {"Si85–O83": 1.66}, "bonded_neighbours_Å": {"O83": "Si56 1.64, Si85 1.66", "Si85": "O83 1.66, C94 1.86, C90 1.86, C86 1.86"}, "loewdin_charges_e": {"O83": -0.81, "Si85": 1.42, "mean of all atoms": 0.04}, "gap_eV": {"r²SCAN+rVV10": 1.54, "HSE06-D3(BJ)": 1.98}, "band_edges_from_the_vacuum_eV": {"r²SCAN+rVV10": {"highest_filled": -4.77, "lowest_empty": -3.23}, "HSE06-D3(BJ)": {"highest_filled": -5.06, "lowest_empty": -3.08}}, "dipole_e_Å": 0.31}, {"state": "the leaving gas", "is": "a molecule of C₂H₇N", "lengths_Å": {"H84–N99": 1.01}, "stiff_vibrations_per_cm": [1477, 3517], "bonded_neighbours_Å": {"H84": "N99 1.01", "N99": "H84 1.01, C98 1.45, C100 1.45"}, "loewdin_charges_e": {"H84": 0.31, "N99": -0.41, "mean of all atoms": 0.04}, "homo_lumo_gap_eV": {"r²SCAN+rVV10": 5.15, "HSE06-D3(BJ)": 5.61}}]}, "structures": {"about": "Positions in Å of the reacting groups and the atoms that hold them, with the vacuum along +z. The slab is periodic in its plane, so two bonded atoms may be printed a cell apart. The minima and saddles are r²SCAN+rVV10's.", "the path's start": "Si56 11.28 2.15 14.98; O83 10.52 2.27 16.43; H84 10.75 2.88 17.22; Si85 12.03 2.95 19.52; C86 11.45 1.20 19.82; H87 11.15 0.72 18.89; H88 12.27 0.61 20.24; H89 10.62 1.14 20.52; C90 13.59 2.93 18.50; H91 14.37 2.37 19.02; H92 13.98 3.93 18.29; H93 13.42 2.44 17.54; C94 12.29 3.85 21.13; H95 12.63 4.87 20.97; H96 13.05 3.35 21.74; H97 11.38 3.89 21.73; C98 9.39 3.59 19.00; N99 10.78 3.74 18.55; C100 11.04 5.13 18.13; H101 9.18 2.55 19.23; H102 8.71 3.91 18.20; H103 9.17 4.20 19.89; H104 12.06 5.24 17.79; H105 10.85 5.84 18.95; H106 10.37 5.39 17.30", "the saddle": "Si56 11.28 2.14 15.05; O83 10.65 2.32 16.52; H84 9.78 3.68 17.22; Si85 11.27 2.69 18.66; C86 10.53 1.00 18.91; H87 10.85 0.30 18.14; H88 10.81 0.61 19.89; H89 9.43 1.02 18.88; C90 13.03 2.87 18.08; H91 13.64 2.21 18.70; H92 13.40 3.89 18.24; H93 13.21 2.62 17.03; C94 11.45 3.28 20.46; H95 11.74 4.33 20.57; H96 12.24 2.69 20.93; H97 10.55 3.12 21.07; C98 8.87 4.25 19.00; N99 10.05 4.08 18.13; C100 10.74 5.37 17.87; H101 8.39 3.29 19.16; H102 8.17 4.93 18.52; H103 9.18 4.67 19.96; H104 11.54 5.22 17.15; H105 11.16 5.74 18.80; H106 10.02 6.09 17.49", "the path's end": "Si56 11.33 2.19 14.97; O83 10.73 2.46 16.47; H84 5.98 5.28 17.50; Si85 11.00 3.13 17.96; C86 9.74 2.35 19.09; H87 9.85 1.26 19.14; H88 9.84 2.73 20.11; H89 8.73 2.58 18.75; C90 12.74 2.73 18.48; H91 12.98 3.16 19.45; H92 13.46 3.15 17.76; H93 12.91 1.65 18.53; C94 10.72 4.97 17.87; H95 11.36 5.43 17.12; H96 10.96 5.44 18.83; H97 9.68 5.18 17.64; C98 5.25 4.50 19.22; N99 6.32 5.09 18.44; C100 6.83 6.32 19.02; H101 4.87 3.62 18.72; H102 4.41 5.19 19.41; H103 5.65 4.20 20.20; H104 7.57 6.77 18.35; H105 7.32 6.09 19.97; H106 6.04 7.06 19.23"}, "run_times": ["search for the step's paths with the learned potential PET-MAD and D3(BJ) (106 atoms): 3,020 s on 16 vCPUs (AMD EPYC).", "first guesses at the step's saddles with the learned potential PET-MAD and D3(BJ) (106 atoms): 332 s on 16 vCPUs (AMD EPYC).", "searches for saddles and their ends with a learned potential, and not DFT, 3 runs (106 atoms): 20 to 66 s each on one shared H100.", "turning groups about their bonds, with no energies: 2 s on 4 vCPUs (AMD EPYC).", "relaxations with a learned potential, and not DFT, 2 runs (96 to 106 atoms): 29 to 39 s each on one shared H100.", "checks of the proposed structures with the learned potential PET-MAD and D3(BJ), 2 runs (106 atoms): 48 to 103 s each on 8 vCPUs (Intel Xeon).", "r²SCAN+rVV10 relaxation in our DFT code, with the learned potential PET-MAD choosing the steps, 10 runs (84 to 106 atoms): 41 to 112 s each on 16 vCPUs (AMD EPYC, Intel Xeon).", "r²SCAN+rVV10 single point in our DFT code, with a search for lower electronic states, 14 runs (84 to 106 atoms): 62 to 253 s each on 16 vCPUs (AMD EPYC, Intel Xeon).", "r²SCAN+rVV10 relaxation of a molecule in our DFT code, with the learned potential PET-MAD choosing the steps, 3 runs (10 to 22 atoms): 17 to 37 s each on 8 vCPUs (AMD EPYC, Intel Xeon).", "r²SCAN+rVV10 single point of a molecule in our DFT code, with a search for lower electronic states, 3 runs (10 to 22 atoms): 19 to 52 s each on 8 vCPUs (AMD EPYC).", "r²SCAN+rVV10 search for saddles and their ends in our DFT code, with the learned potential PET-MAD choosing the steps, 2 runs (106 atoms): 387 to 693 s each on 16 vCPUs (AMD EPYC).", "search for the lowest product with the learned potential PET-MAD and D3(BJ) (106 atoms): 340 s on 16 vCPUs (Intel Xeon).", "rev-vdW-DF2 single point of a molecule in our DFT code, with a search for lower electronic states, 2 runs (10 to 22 atoms): 17 to 30 s each on 8 vCPUs (AMD EPYC).", "RPBE single point of a molecule in our DFT code, with a search for lower electronic states, 2 runs (10 to 22 atoms): 12 to 18 s each on 8 vCPUs (AMD EPYC).", "HSE06-D3(BJ) single point of a molecule in our DFT code, with a search for lower electronic states (22 atoms): 15 s on one H200.", "ωB97M-V single point of a molecule in our DFT code, with a search for lower electronic states (22 atoms): 19 s on one H200.", "HSE06-D3(BJ) single point of a molecule in our DFT code, with a search for lower electronic states (10 atoms): 20 s on 8 vCPUs (AMD EPYC).", "ωB97M-V single point of a molecule in our DFT code, with a search for lower electronic states (10 atoms): 58 s on 8 vCPUs (AMD EPYC).", "rev-vdW-DF2 single point in our DFT code, with a search for lower electronic states (84 atoms): 74 s on 16 vCPUs (Intel Xeon).", "RPBE single point in our DFT code, with a search for lower electronic states (84 atoms): 54 s on 16 vCPUs (Intel Xeon).", "HSE06-D3(BJ) single point in our DFT code, with a search for lower electronic states (84 atoms): 21 s on one H200.", "ωB97M-V single point in our DFT code, with a search for lower electronic states (84 atoms): 45 s on one H200.", "rev-vdW-DF2 single points on 4 structures in our DFT code, with a search for lower electronic states (106 atoms): 288 s on 16 vCPUs (AMD EPYC).", "RPBE single points on 4 structures in our DFT code, with a search for lower electronic states (106 atoms): 239 s on 16 vCPUs (AMD EPYC).", "HSE06-D3(BJ) single points on 4 structures in our DFT code, with a search for lower electronic states (106 atoms): 64 s on one H200.", "ωB97M-V single points on 4 structures in our DFT code, with a search for lower electronic states (106 atoms): 172 s on one H200.", "r²SCAN+rVV10 force constants by finite differences in our DFT code, 5 runs (84 to 106 atoms): 139 to 787 s each on 16 vCPUs (AMD EPYC).", "r²SCAN+rVV10 force constants by finite differences in our DFT code, 2 runs (10 to 22 atoms): 70 to 278 s each on 8 vCPUs (AMD EPYC).", "single points of a molecule or a capped cluster in HSE06-D3(BJ), ωB97M-V, r²SCAN+rVV10, in a triple-zeta basis, in our DFT code, 7 runs (6 to 28 atoms): 6 to 24 s each on 8 vCPUs (AMD EPYC, Intel Xeon).", "CCSD(T) of a molecule or a capped cluster in a triple-zeta basis, with MP2 in a quadruple-zeta one, in our DFT code, 2 runs (6 to 10 atoms): 5 to 11 s each on 8 vCPUs (AMD EPYC).", "CCSD(T) of a molecule or a capped cluster in a triple-zeta basis, with MP2 in a quadruple-zeta one, in our DFT code, 5 runs (18 to 28 atoms): 61 to 366 s each on 16 vCPUs (AMD EPYC, Intel Xeon)."]}